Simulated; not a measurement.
{"step": "SiClOH* → OH* + SiCl*", "face": "hexagonal MoSi₂(10-11)", "about": "Part of a network of reactions for the thermal atomic layer deposition of MoSi2 on itself. The slab was cut from the crystal at rev-vdW-DF2's lattice (a = 4.612, c = 6.600 Å), and is 6.8 Å thick, with its lowest 45% of atoms held and Si outermost. In rev-vdW-DF2 it had the lowest surface energy, by only 0.7%, of 24 endings of 6 low-index faces that aren't polar, each in its smallest cell, at chemical potentials midway between those of the film's equilibria with its two neighbouring solids. In rev-vdW-DF2's tests of this slab with Cl, CO and an adatom, a finer k-mesh than the energies' moved an energy of adsorption by up to 0.02 eV (1.5%), a wider cell (where the site was the same) by 0.02 eV (1.3%), and more held layers by 0.03 eV (2.0%), where the percentages are of those energies' mean size. The solid MoSi2 of a cycle's reactions is the usual form, against which this one's static energy is +0.028 eV an atom in rev-vdW-DF2. The film is taken to be this form of the crystal, though it may grow in another, or be amorphous.", "method": "Plane-wave PAW DFT in our DFT code. rev-vdW-DF2 made the structures and vibrations, from starts that learned potentials proposed, and r²SCAN+rVV10, optB88-vdW and RPBE are single points on those structures. optB88-vdW is close kin to rev-vdW-DF2, so their agreement shows little, and RPBE has no dispersion, so it binds large fragments too weakly. A star marks what is adsorbed. Each fragment is alone in its cell on a clean face, where a film that grows is crowded and rough. Energies are electronic, with no zero-point energy unless they say so. The slab is Mo18Si42, with its lowest 27 atoms held, in a cell of 1.07 nm² by 22.5 Å, with a dipole correction. Its k-mesh is 2×2 shifted for structures and 3×3 for energies, which are extrapolated from a Gaussian smearing of 0.2 eV. Each energy had a search for lower electronic states. rev-vdW-DF2's also tested for a magnet, and the other methods have spin only where it found one. Wavenumbers are with the slab held still, so by the reduced mass the stretch of a bond to one of its atoms is too low, by up to about half where that atom is much the lighter. Reactants and products are each at their lowest found, and apart, from runs that aren't among those timed here. Atoms count as bonded within 1.22 times the sum of their covalent radii plus 0.1 Å, and hollows of different stacking aren't told apart.", "search": "The learned potential PET-MAD began 18 scans and 40 guesses with the bonds half made, and refined the lowest, which it also tried at 24 other places. Another learned potential climbed from 32 copies of the lowest tops. DFT tried 2 of the lowest paths, and a lower one may exist. Moves between sites and conformers are taken to be faster than the step. One calculator jumped between all these structures, which is the likely cause of any warning on its trajectory's energy.", "known_errors": ["Against 15 barriers of small molecules on Ru, Rh, Ir and NiAl, derived from measurements (three are those of functionals that match molecular beams, one of them RPBE), the mean absolute error was 0.41 eV (46% of the mean size) in rev-vdW-DF2, 0.50 (55%) in r²SCAN+rVV10, 0.35 (39%) in optB88-vdW and 0.16 (18%) in RPBE. On average rev-vdW-DF2 put the 7 from the gas 0.56 eV (77%) too low, the 5 splittings on the surface 0.29 eV (31%) too low and the 3 recombinations 0.28 eV (22%) too high. In rev-vdW-DF2, 29 differences between them of over 0.2 eV (0.87 on average) were 58% off, and 86% had the right sign. So rev-vdW-DF2 missed our pass mark (0.2 eV and 25%, with differences under 50% off and 85% right in sign). RPBE met it. Trends between faces are barely tested. No measured case had a halogen, a precursor or a large ligand, or was on Mo or a silicide.", "A random 162 steps were searched again on PET-MAD alone, about three times as hard and from another seed. In rev-vdW-DF2 its top was over 0.1 eV lower (about 14% of a typical barrier) in 24, and that much higher in 11. Only 10 of the lower ones were converged saddles that lead to the products, and those were at most 0.5 eV lower.", "As a test of the program alone, VASP made r²SCAN+rVV10 single points on the same structures for 1099 steps of smaller fragments without spin. Its barriers differed from our DFT code's by a mean 0.004 eV (0.6% of their mean size), and by at most 0.03."], "outcome": "The top is a saddle that was converged on DFT's forces, with a negative curvature along its mode. DFT relaxations from its two sides gave the structures before and after it. Those could stop at 0.05 eV/Å, so either may be a shelf and no true minimum.", "top_above_the_reactants_eV": {"rev-vdW-DF2": 0.24, "r²SCAN+rVV10": 0.24, "optB88-vdW": 0.23, "RPBE": 0.17, "range": "0.07 eV, 32% of their mean size (0.01 eV without RPBE)"}, "reaction_energy_eV": {"rev-vdW-DF2": -0.2, "r²SCAN+rVV10": -0.29, "optB88-vdW": -0.23, "RPBE": -0.22, "range": "0.09 eV, 38% of their mean size (0.09 eV without RPBE)", "signs": "agree"}, "rates": {"about": "By transition-state theory, at kT/h over the highest in free energy of the top and the two sides, with no tunnelling, diffusion or count of equivalent paths. Where two fragments meet, a constant is per site, and is to be multiplied by both coverages. The adsorbate's atoms vibrate harmonically on a rigid slab, with imaginary modes and those under 50 cm⁻¹ raised to that, which understates the entropy of what is loosely bound.", "°C": [200, 300, 400], "forward": {"rev-vdW-DF2_zero_point_change_to_the_top_eV": -0.02, "rev-vdW-DF2_prefactor_over_the_top_at_300_°C_per_s": "6.5e+12", "log10_rate_constant_per_s": {"rev-vdW-DF2": [10.4, 10.9, 11.2], "r²SCAN+rVV10": [10.4, 10.8, 11.2], "optB88-vdW": [10.5, 10.9, 11.2], "RPBE": [11.1, 11.5, 11.7], "range": [0.7, 0.7, 0.5], "range_without_RPBE": [0.1, 0.1, 0.0]}}, "backward": {"rev-vdW-DF2_zero_point_change_to_the_top_eV": -0.01, "rev-vdW-DF2_prefactor_over_the_top_at_300_°C_per_s": "3.4e+12", "log10_rate_constant_per_s": {"rev-vdW-DF2": [7.9, 8.7, 9.3], "r²SCAN+rVV10": [6.9, 7.9, 8.6], "optB88-vdW": [7.6, 8.5, 9.1], "RPBE": [8.4, 9.1, 9.6], "range": [1.5, 1.2, 1.0], "range_without_RPBE": [1.0, 0.8, 0.7]}}}, "in_rev-vdW-DF2": {"apart": {"SiClOH*": "O to 1 Si; Si to 2 Mo and 3 Si", "OH*": "O to 1 Mo and 1 Si", "SiCl*": "Si to 2 Mo and 3 Si"}, "along_the_path": {"before": {"eV_against_the_top_on_the_structures_mesh": -0.05, "parting_O1–Si3_Å": 1.92, "bonded": "O to 1 Si; Si to 2 Mo and 2 Si"}, "top": {"eV_against_the_top_on_the_structures_mesh": 0.0, "parting_O1–Si3_Å": 2.26, "bonded": "O to 1 Si; Si to 2 Mo and 3 Si"}, "after": {"eV_against_the_top_on_the_structures_mesh": -0.21, "parting_O1–Si3_Å": 3.19, "bonded": "O to 1 Si; Si to 2 Mo and 3 Si"}}, "at_the_top": {"bonds_to_the_slab_Å": {"O1–Si(s)": [1.75], "Si3–Mo(s)": [2.48, 2.54], "Si3–Si(s)": [2.58, 2.77, 2.93]}, "own_bonds_Å": {"O1–H2": 0.98, "O1–Si3": 2.26, "Si3–Cl4": 2.08}, "bader_charge_e": -0.69, "bader_charges_e": {"O1": -1.37, "H2": 0.56, "Si3": 0.85, "Cl4": -0.72}, "work_function_eV": {"clean": 5.07, "with_it": 4.94}, "d_band_centre_of_the_bonded_atoms_when_clean_eV": -0.19, "largest_move_of_a_slab_atom_Å": 0.18, "wavenumbers_cm-1": "150i 69 95 184 205 217 244 523 533 596 853 3517", "structure_Å": "O1 0.00 0.00 1.21; H2 0.71 -0.47 1.71; Si3 -1.81 -1.17 0.53; Cl4 -2.08 -1.85 2.48; Si(s) 0.21 0.03 -0.52; Mo(s) -0.86 -2.27 -1.55; Mo(s) -2.29 0.55 -1.19; Si(s) -3.00 -3.58 -0.64; Si(s) -4.51 -0.81 0.00"}}, "run_times": ["a search for a fragment's poses with the learned potential PET-MAD (64 atoms): 482 s on 16 vCPUs (Intel Xeon).", "a search for a step's saddles with the learned potential PET-MAD (64 atoms): 961 s on 16 vCPUs (AMD EPYC).", "rev-vdW-DF2 search for a saddle and its ends in our DFT code, with the learned potential PET-MAD choosing the steps (64 atoms): 211 s on 16 vCPUs (AMD EPYC).", "rev-vdW-DF2 relaxation of a slab in our DFT code (60 atoms): 35 s on 16 vCPUs (Intel Xeon).", "rev-vdW-DF2 single point on a slab in our DFT code, with a search for lower electronic states, 3 runs (60 to 64 atoms): 17 to 433 s each on 16 vCPUs (AMD EPYC, Intel Xeon).", "r²SCAN+rVV10 single point on a slab in our DFT code, with a search for lower electronic states, 2 runs (60 to 64 atoms): 59 to 61 s each on 16 vCPUs (AMD EPYC).", "optB88-vdW single point on a slab in our DFT code, with a search for lower electronic states, 2 runs (60 to 64 atoms): 30 to 101 s each on 16 vCPUs (AMD EPYC, Intel Xeon).", "RPBE single point on a slab in our DFT code, with a search for lower electronic states, 2 runs (60 to 64 atoms): 17 to 34 s each on 16 vCPUs (AMD EPYC, Intel Xeon).", "searches for saddles and their ends with a learned potential, and not DFT (64 atoms): 19 s on one shared H100.", "rev-vdW-DF2 force constants of an adsorbate by finite differences in our DFT code (64 atoms): 323 s on 16 vCPUs (Intel Xeon)."]}